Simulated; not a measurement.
{"formula": "FeCr2O4", "space_group": "Fd-3m", "property": "magnetic order and moments", "units": {"net spin moment": "μB per formula unit", "spin moment of Fe": "μB", "spin moment of Cr": "μB"}, "notes": ["An atom's calculated moment is the spin within a sphere whose radius is about 0.4 of its shortest bond. That isn't what is measured: in an ionic crystal it leaves out part of the ion's spin, a tenth in one test. So no difference from a measured moment is worked out.", "The measured volume is a single paper's, mostly at room temperature, and other papers' can differ from it by 1 or 2%.", "A ground state's magnetic order is among collinear orders.", "A ground state's net spin moment is of the spins alone.", "A ground state's spin moment of Fe is of the spin within an atomic sphere.", "A ground state's spin moment of Cr is of the spin within an atomic sphere.", "A hybrid's magnetic order is among a few collinear orders from r²SCAN's search.", "The starting structure is a measured one from the Crystallography Open Database, with 14 atoms in the primitive cell.", "The ground states with a U are in r²SCAN+U (U = 2.5 eV on Fe and 1 eV on Cr) and PBE+U (U = 3.5 eV on Fe and 2.8 eV on Cr).", "Each ground state has the lowest of a few collinear magnetic orders, which needn't be the real crystal's.", "A method without structure_from relaxed the crystal itself. Its time sums all of its runs on this crystal, with any search of magnetic orders. A method with structure_from starts from that ground state, whose runs its time leaves out, and so does one with relaxed_again_from, which then relaxes the crystal by its own method. Runs on elements and free atoms, which many crystals share, are mostly left out too. Machines differ, so like runs' times can differ severalfold. K-points are counted before symmetry."], "notes_on_several_methods": [{"methods": ["LDA", "AM05", "BLYP", "PBE", "PBEsol", "revPBE", "RPBE", "BEEF-vdW", "optB86b-vdW", "optB88-vdW", "PBE+D3", "rev-vdW-DF2", "revPBE+D3", "rVV10", "vdW-DF-cx", "vdW-DF2", "vdW-DF3-opt2"], "note": "The ground state's runs didn't search the filling of the open d or f shell, so a state of lower energy, perhaps with a gap, may have been missed."}], "caution": "Some of these results are doubtful; see the notes after them.", "calculated": {"the local density approximation": [{"method": "LDA", "program": "our DFT code", "qualified_as": {"magnetic order": "undecided"}, "values": {"magnetic order": "ferrimagnetic", "net spin moment": 1.0, "spin moment of Fe": 2.89, "spin moment of Cr": 2.15}, "volume_above_measured_percent": -8.2, "vCPU_hours": 3.0, "longest_run": "Our DFT code, LDA relaxation (28 atoms, 150 k-points, spin-polarised, 7 steps): 6.4 min on 16 vCPUs (AMD EPYC)"}], "GGAs": [{"method": "AM05", "program": "VASP 6.6.1", "values": {"magnetic order": "ferrimagnetic", "net spin moment": 1.0, "spin moment of Fe": 3.03, "spin moment of Cr": 2.29}, "volume_above_measured_percent": -4.1}, {"method": "BLYP", "program": "our DFT code", "qualified_as": {"magnetic order": "undecided"}, "values": {"magnetic order": "ferrimagnetic", "net spin moment": 2.0, "spin moment of Fe": 3.12, "spin moment of Cr": 2.41}, "volume_above_measured_percent": 3.8, "vCPU_hours": 1.4, "longest_run": "Our DFT code, BLYP single point (28 atoms, 64 k-points, spin-polarised, light settings): 76 s on 4 vCPUs (Intel Xeon)"}, {"method": "PBE", "program": "VASP 6.6.1", "qualified_as": {"magnetic order": "undecided"}, "values": {"magnetic order": "ferrimagnetic", "net spin moment": 1.0, "spin moment of Fe": 3.1, "spin moment of Cr": 2.34}, "volume_above_measured_percent": 0.1}, {"method": "PBE", "program": "our DFT code", "qualified_as": {"magnetic order": "undecided"}, "values": {"magnetic order": "ferrimagnetic", "net spin moment": 1.0, "spin moment of Fe": 3.1, "spin moment of Cr": 2.34}, "volume_above_measured_percent": 0.1, "vCPU_hours": 3.3, "longest_run": "Our DFT code, PBE relaxation (28 atoms, 150 k-points, spin-polarised, 7 steps): 6.6 min on 16 vCPUs (AMD EPYC)"}, {"method": "PBEsol", "program": "our DFT code", "values": {"magnetic order": "ferrimagnetic", "net spin moment": 1.0, "spin moment of Fe": 3.02, "spin moment of Cr": 2.27}, "volume_above_measured_percent": -4.3, "vCPU_hours": 7.0, "longest_run": "Our DFT code, PBEsol relaxation (28 atoms, 150 k-points, spin-polarised, 7 steps): 21 min on 16 vCPUs (Intel Xeon)"}, {"method": "PBEsol", "program": "VASP 6.6.1", "values": {"magnetic order": "ferrimagnetic", "net spin moment": 1.0, "spin moment of Fe": 3.02, "spin moment of Cr": 2.27}, "volume_above_measured_percent": -4.2}, {"method": "revPBE", "program": "our DFT code", "qualified_as": {"magnetic order": "undecided"}, "values": {"magnetic order": "ferrimagnetic", "net spin moment": 2.0, "spin moment of Fe": 3.15, "spin moment of Cr": 2.43}, "volume_above_measured_percent": 2.8, "vCPU_hours": 2.7, "longest_run": "Our DFT code, revPBE relaxation (28 atoms, 108 k-points, spin-polarised, 7 steps): 5.7 min on 16 vCPUs (AMD EPYC)"}, {"method": "RPBE", "program": "our DFT code", "qualified_as": {"magnetic order": "undecided"}, "values": {"magnetic order": "ferrimagnetic", "net spin moment": 2.0, "spin moment of Fe": 3.17, "spin moment of Cr": 2.44}, "volume_above_measured_percent": 3.6, "vCPU_hours": 2.5, "longest_run": "Our DFT code, RPBE relaxation (28 atoms, 108 k-points, spin-polarised, 7 steps): 4.7 min on 16 vCPUs (AMD EPYC)"}], "GGAs with dispersion forces": [{"method": "BEEF-vdW", "program": "VASP 6.6.1", "qualified_as": {"magnetic order": "undecided"}, "values": {"magnetic order": "ferrimagnetic", "net spin moment": 2.0, "spin moment of Fe": 3.19, "spin moment of Cr": 2.47}, "volume_above_measured_percent": 2.7}, {"method": "optB86b-vdW", "program": "VASP 6.6.1", "qualified_as": {"magnetic order": "undecided"}, "values": {"magnetic order": "ferrimagnetic", "net spin moment": 1.0, "spin moment of Fe": 3.07, "spin moment of Cr": 2.33}, "volume_above_measured_percent": -2.0}, {"method": "optB88-vdW", "program": "VASP 6.6.1", "qualified_as": {"magnetic order": "undecided"}, "values": {"magnetic order": "ferrimagnetic", "net spin moment": 1.0, "spin moment of Fe": 3.08, "spin moment of Cr": 2.34}, "volume_above_measured_percent": -0.7}, {"method": "PBE+D3", "program": "our DFT code", "caution": "Some of these results are doubtful; see the notes after them.", "values": {"magnetic order": "ferrimagnetic", "net spin moment": 1.0, "spin moment of Fe": 3.07, "spin moment of Cr": 2.32}, "volume_above_measured_percent": -1.9, "vCPU_hours": 3.4, "longest_run": "Our DFT code, PBE+D3 relaxation (28 atoms, 150 k-points, spin-polarised, 7 steps): 8.1 min on 16 vCPUs (Intel Xeon)"}, {"method": "rev-vdW-DF2", "program": "VASP 6.6.1", "qualified_as": {"magnetic order": "undecided"}, "values": {"magnetic order": "ferrimagnetic", "net spin moment": 1.0, "spin moment of Fe": 3.07, "spin moment of Cr": 2.32}, "volume_above_measured_percent": -1.8}, {"method": "revPBE+D3", "program": "our DFT code", "qualified_as": {"magnetic order": "undecided"}, "caution": "Some of these results are doubtful; see the notes after them.", "values": {"magnetic order": "ferrimagnetic", "net spin moment": 1.0, "spin moment of Fe": 3.09, "spin moment of Cr": 2.34}, "volume_above_measured_percent": -1.5, "vCPU_hours": 3.4, "longest_run": "Our DFT code, revPBE+D3 relaxation (28 atoms, 150 k-points, spin-polarised, 7 steps): 6.6 min on 16 vCPUs (AMD EPYC)"}, {"method": "rVV10", "program": "VASP 6.6.1", "values": {"magnetic order": "ferrimagnetic", "net spin moment": 1.0, "spin moment of Fe": 3.07, "spin moment of Cr": 2.32}, "volume_above_measured_percent": 1.4}, {"method": "vdW-DF-cx", "program": "VASP 6.6.1", "qualified_as": {"magnetic order": "undecided"}, "values": {"magnetic order": "ferrimagnetic", "net spin moment": 1.0, "spin moment of Fe": 3.06, "spin moment of Cr": 2.32}, "volume_above_measured_percent": -3.1}, {"method": "vdW-DF2", "program": "VASP 6.6.1", "qualified_as": {"magnetic order": "undecided"}, "values": {"magnetic order": "ferrimagnetic", "net spin moment": 2.0, "spin moment of Fe": 3.13, "spin moment of Cr": 2.42}, "volume_above_measured_percent": 6.2}, {"method": "vdW-DF3-opt2", "program": "VASP 6.6.1", "qualified_as": {"magnetic order": "undecided"}, "values": {"magnetic order": "ferrimagnetic", "net spin moment": 1.0, "spin moment of Fe": 3.06, "spin moment of Cr": 2.31}, "volume_above_measured_percent": -2.3}], "meta-GGAs": [{"method": "LAK", "program": "VASP 6.6.1", "qualified_as": {"magnetic order": "undecided", "net spin moment": "in its own antiferromagnetic order"}, "values": {"magnetic order": "antiferromagnetic", "net spin moment": 0.0, "spin moment of Fe": 3.32, "spin moment of Cr": 2.48}, "volume_above_measured_percent": 2.6}, {"method": "MS2", "program": "VASP 6.6.1", "qualified_as": {"magnetic order": "undecided", "net spin moment": "in its own antiferromagnetic order"}, "values": {"magnetic order": "antiferromagnetic", "net spin moment": 0.0, "spin moment of Fe": 3.15, "spin moment of Cr": 2.36}, "volume_above_measured_percent": -0.9}, {"method": "revTPSS", "program": "VASP 6.6.1", "qualified_as": {"magnetic order": "undecided", "net spin moment": "in its own antiferromagnetic order"}, "values": {"magnetic order": "antiferromagnetic", "net spin moment": 0.0, "spin moment of Fe": 3.11, "spin moment of Cr": 2.34}, "volume_above_measured_percent": -1.0}, {"method": "r²SCAN", "program": "our DFT code", "qualified_as": {"magnetic order": "undecided", "net spin moment": "in its own antiferromagnetic order"}, "values": {"magnetic order": "antiferromagnetic", "net spin moment": 0.0, "spin moment of Fe": 3.24, "spin moment of Cr": 2.42}, "volume_above_measured_percent": -0.9, "vCPU_hours": 14, "longest_run": "Our DFT code, r²SCAN relaxation (28 atoms, 160 k-points, spin-polarised, 14 steps): 13 min on 16 vCPUs (AMD EPYC)"}, {"method": "r²SCAN", "program": "VASP 6.6.1", "qualified_as": {"magnetic order": "undecided", "net spin moment": "in its own antiferromagnetic order"}, "values": {"magnetic order": "antiferromagnetic", "net spin moment": 0.0, "spin moment of Fe": 3.25, "spin moment of Cr": 2.42}, "volume_above_measured_percent": -0.8}, {"method": "r²SCAN+D3", "program": "our DFT code", "qualified_as": {"magnetic order": "undecided", "net spin moment": "in its own antiferromagnetic order"}, "caution": "Some of these results are doubtful; see the notes after them.", "values": {"magnetic order": "antiferromagnetic", "net spin moment": 0.0, "spin moment of Fe": 3.22, "spin moment of Cr": 2.42}, "volume_above_measured_percent": -1.7, "vCPU_hours": 7.5, "longest_run": "Our DFT code, r²SCAN+D3 relaxation (28 atoms, 64 k-points, spin-polarised, 7 steps): 6.0 min on 16 vCPUs (Intel Xeon)"}, {"method": "r²SCAN+D4", "program": "our DFT code", "qualified_as": {"magnetic order": "undecided", "net spin moment": "in its own antiferromagnetic order"}, "values": {"magnetic order": "antiferromagnetic", "net spin moment": 0.0, "spin moment of Fe": 3.22, "spin moment of Cr": 2.42}, "volume_above_measured_percent": -1.8, "vCPU_hours": 5.8, "longest_run": "Our DFT code, r²SCAN+D4 relaxation (28 atoms, 150 k-points, spin-polarised, 9 steps): 4.8 min on 16 vCPUs (AMD EPYC)"}, {"method": "r²SCAN+rVV10", "program": "our DFT code", "qualified_as": {"magnetic order": "undecided", "net spin moment": "in its own antiferromagnetic order"}, "values": {"magnetic order": "antiferromagnetic", "net spin moment": 0.0, "spin moment of Fe": 3.22, "spin moment of Cr": 2.42}, "volume_above_measured_percent": -1.7, "vCPU_hours": 7.2, "longest_run": "Our DFT code, r²SCAN+rVV10 relaxation (28 atoms, 150 k-points, spin-polarised, 9 steps): 8.8 min on 16 vCPUs (Intel Xeon)"}], "functionals with a Hubbard U": [{"method": "PBE+U", "program": "our DFT code", "values": {"magnetic order": "ferrimagnetic", "net spin moment": 2.0, "spin moment of Fe": 3.3, "spin moment of Cr": 2.48}, "volume_above_measured_percent": 4.0, "vCPU_hours": 2.0, "longest_run": "Our DFT code, PBE+U relaxation (14 atoms, 75 k-points, spin-polarised, 9 steps): 2.7 min on 4 vCPUs (Intel Xeon)", "notes_on_the_results": {"notes": ["Its relaxed structure has space group I4_1/amd."]}}, {"method": "r²SCAN+U", "program": "our DFT code", "values": {"magnetic order": "ferrimagnetic", "net spin moment": 2.0, "spin moment of Fe": 3.32, "spin moment of Cr": 2.45}, "volume_above_measured_percent": 0.8, "vCPU_hours": 2.4, "longest_run": "Our DFT code, r²SCAN+U relaxation (14 atoms, 75 k-points, spin-polarised, 7 steps): 3.0 min on 4 vCPUs (Intel Xeon)", "notes_on_the_results": {"notes": ["Its relaxed structure has space group I4_1/amd."]}}], "hybrid functionals": [{"method": "B3LYP", "program": "our DFT code", "qualified_as": {"magnetic order": "undecided", "net spin moment": "in its own antiferromagnetic order"}, "values": {"magnetic order": "antiferromagnetic", "net spin moment": 0.0, "spin moment of Fe": 3.32, "spin moment of Cr": 2.47}, "volume_above_measured_percent": 2.3, "vCPU_hours": 59, "longest_run": "Our DFT code, B3LYP relaxation (28 atoms, 32 k-points, spin-polarised, 10 steps): 63 min on 16 vCPUs (AMD EPYC)"}, {"method": "HSE06", "program": "our DFT code", "qualified_as": {"magnetic order": "undecided", "net spin moment": "in its own antiferromagnetic order"}, "values": {"magnetic order": "antiferromagnetic", "net spin moment": 0.0, "spin moment of Fe": 3.33, "spin moment of Cr": 2.47}, "volume_above_measured_percent": -0.3, "vCPU_hours": 71, "longest_run": "Our DFT code, HSE06 relaxation (28 atoms, 32 k-points, spin-polarised, 8 steps): 2.3 h on 16 vCPUs (AMD EPYC)"}, {"method": "HSE06+D3", "program": "our DFT code", "qualified_as": {"magnetic order": "undecided", "net spin moment": "in its own antiferromagnetic order"}, "caution": "Some of these results are doubtful; see the notes after them.", "values": {"magnetic order": "antiferromagnetic", "net spin moment": 0.0, "spin moment of Fe": 3.3, "spin moment of Cr": 2.45}, "volume_above_measured_percent": -2.3, "vCPU_hours": 23, "longest_run": "Our DFT code, HSE06+D3 relaxation (28 atoms, 32 k-points, spin-polarised, 4 steps): 32 min on 16 vCPUs (Intel Xeon)"}, {"method": "HSEsol", "program": "our DFT code", "qualified_as": {"magnetic order": "undecided", "net spin moment": "in its own antiferromagnetic order"}, "values": {"magnetic order": "antiferromagnetic", "net spin moment": 0.0, "spin moment of Fe": 3.3, "spin moment of Cr": 2.44}, "volume_above_measured_percent": -3.0, "vCPU_hours": 86, "longest_run": "Our DFT code, HSEsol relaxation (28 atoms, 32 k-points, spin-polarised, 8 steps): 3.2 h on 16 vCPUs (Intel Xeon)"}, {"method": "PBE0", "program": "our DFT code", "qualified_as": {"magnetic order": "undecided", "net spin moment": "in its own antiferromagnetic order"}, "values": {"magnetic order": "antiferromagnetic", "net spin moment": 0.0, "spin moment of Fe": 3.33, "spin moment of Cr": 2.46}, "volume_above_measured_percent": -0.3, "vCPU_hours": 112, "longest_run": "Our DFT code, PBE0 relaxation (28 atoms, 32 k-points, spin-polarised, 8 steps): 3.8 h on 16 vCPUs (Intel Xeon)"}, {"method": "r²SCAN0", "program": "our DFT code", "qualified_as": {"magnetic order": "undecided", "net spin moment": "in its own antiferromagnetic order"}, "values": {"magnetic order": "antiferromagnetic", "net spin moment": 0.0, "spin moment of Fe": 3.37, "spin moment of Cr": 2.48}, "volume_above_measured_percent": -1.0, "vCPU_hours": 71, "longest_run": "Our DFT code, r²SCAN0 relaxation (28 atoms, 32 k-points, spin-polarised, 7 steps): 2.2 h on 16 vCPUs (AMD EPYC)"}, {"method": "r²SCANh", "program": "our DFT code", "qualified_as": {"magnetic order": "undecided", "net spin moment": "in its own antiferromagnetic order"}, "values": {"magnetic order": "antiferromagnetic", "net spin moment": 0.0, "spin moment of Fe": 3.3, "spin moment of Cr": 2.45}, "volume_above_measured_percent": -0.8, "vCPU_hours": 69, "longest_run": "Our DFT code, r²SCANh relaxation (28 atoms, 32 k-points, spin-polarised, 8 steps): 1.9 h on 16 vCPUs (Intel Xeon)"}]}, "without_a_value": [{"methods": ["r²SCAN in ABINIT"], "why": "It gave no result. It was stopped before it finished."}, {"methods": ["SCAN in VASP"], "why": "Our set-up doesn't run it."}, {"methods": ["r²SCAN-L in VASP"], "why": "Our set-up doesn't run it."}, {"methods": ["OFR2 in VASP"], "why": "Our set-up doesn't run it."}], "notes_on_the_results": {"notes_on_several_methods": [{"methods": ["PBE+D3", "revPBE+D3", "r²SCAN+D3", "HSE06+D3"], "note": "D3's coefficients change steeply with this crystal's size, which may have given it a false cell, energy, modulus or magnetic order."}]}}